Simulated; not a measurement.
{"formula": "Cs2AuPS4", "space_group": "Pbcm", "property": "orbital make-up of the electronic states", "method": {"name": "r²SCAN+rVV10, with Löwdin's projections of the states", "program": "our DFT code", "known_error": "In our tests on 61 crystals, our DFT code and VASP agreed within 0.05 eV on a centre and 1 point on a share nine times in ten, but another choice of orbitals often changes a share by 10 to 60% of itself, and typically moves a centre by 0.1 eV, or by 0.3 for an early metal's d and 0.7 for a metal's p."}, "notes": ["Our DFT code projects the states on free atoms' orbitals, made orthogonal by Löwdin's method, and our own script averages over energy, so counts and shares are approximate.", "A shell's centre is the mean energy of the middle 80% of its filled states, over all its element's atoms, and its marks are the means around their 10% and 90% points. Its count includes its share of the bonds, so a formally empty shell has one too.", "Energies are from the valence-band top, and states are counted down to −12 eV, or −17 for Cs 5p, P 3p and S 3p. A shell may have gaps between its marks, so its centre is a mean and needn't be a level. Weight in a distant band can pull a mark far out, and the centre too.", "The shares of the highest filled and the lowest empty state are means over any states that are degenerate with them. Those within 0.3 eV can differ, since a flatter band nearby can outweigh that state.", "The empty d shell of Cs isn't projected on, so the other atoms' shares take in part of that weight.", "These states are calculated without spin–orbit coupling, which would split Au 5d and Cs 5p.", "The remaining notes are on the crystal's structure and ground state.", "The gap in r²SCAN+rVV10 is typically 20 to 30% too narrow, by our tests."], "caution": "Some of these results are doubtful; see the notes after them.", "structure": {"cell": {"a": 6.851, "b": 20.105, "c": 7.018}, "sites": [["Cs", "4d", 0.1031, 0.1642, 0.25], ["Cs", "4d", 0.293, 0.4854, 0.25], ["Au", "4c", 0.6092, 0.25, 0], ["P", "4d", 0.2244, 0.8868, 0.25], ["S", "4d", 0.0319, 0.3382, 0.25], ["S", "4d", 0.2041, 0.9871, 0.25], ["S", "8e", 0.3873, 0.6359, 0.5056]], "relaxed_in": "r²SCAN+rVV10", "starting_structure": "a calculated one from the Materials Project"}, "values": {"filled_shells": {"Cs 5p": {"electrons_per_atom": 6.0, "centre_eV": -7.58, "lower_mark_eV": -8.0, "upper_mark_eV": -7.0}, "Au 5d": {"electrons_per_atom": 9.6, "centre_eV": -2.77, "lower_mark_eV": -4.5, "upper_mark_eV": -1.4}, "P 3p": {"electrons_per_atom": 2.8, "centre_eV": null, "lower_mark_eV": null, "upper_mark_eV": -3.6}, "S 3p": {"electrons_per_atom": 4.7, "centre_eV": -2.18, "lower_mark_eV": -6.0, "upper_mark_eV": -0.5}}, "shares_within_0.3_eV_of_the_valence_band_top_percent": {"S 3p": 84, "Au 5d": 12, "the rest": 3}, "shares_within_0.3_eV_of_the_conduction_band_bottom_percent": {"S 3p": 32, "P 3p": 6, "Au 5d": 1, "the rest": 60}, "shares_of_the_highest_filled_state_percent": {"S 3p": 88, "Au 5d": 10, "the rest": 1}, "shares_of_the_lowest_empty_state_percent": {"S 3p": 35, "P 3p": 4, "Au 5d": 1, "the rest": 61}}, "ground_state": {"method": "r²SCAN+rVV10", "program": "our DFT code", "energy_above_hull_meV_per_atom": 0, "magnetic_order": "none"}, "notes_on_the_results": {"notes": ["Part of P 3p lies far down, among the s bands, which pull its lower mark down to −12.9 eV, and can pull its centre too, which comes out at −7.50 eV, so neither is given as a value.", "The highest energy at which Cs 5p holds most of the states is −7.07 eV, and the next band begins 1.00 eV above that.", "The rest of the states lies in shells that aren't named, such as most elements' outer s, or in no orbital, as between the atoms. At the conduction-band bottom it is so large that the named shells are a poor description. Most metals' empty p shells aren't projected on, so their neighbours' counts and shares take in part of that weight."]}, "run_times": {"this_property": ["Our DFT code, r²SCAN+rVV10 single point with density of states (32 atoms, 48 k-points, 192-point k-mesh for the density of states): 94 s on 16 vCPUs (AMD EPYC)."]}}